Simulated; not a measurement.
{"formula": "In2SnAs3", "space_group": "Imm2", "property": "orbital make-up of the electronic states", "method": {"name": "r²SCAN+rVV10, with Löwdin's projections of the states", "program": "our DFT code", "known_error": "In our tests on 61 crystals, our DFT code and VASP agreed within 0.05 eV on a centre and 1 point on a share nine times in ten, but another choice of orbitals often changes a share by 10 to 60% of itself, and typically moves a centre by 0.1 eV, or by 0.3 for an early metal's d and 0.7 for a metal's p."}, "notes": ["Our DFT code projects the states on free atoms' orbitals, made orthogonal by Löwdin's method, and our own script averages over energy, so counts and shares are approximate.", "A shell's centre is the mean energy of the middle 80% of its filled states, over all its element's atoms, and its marks are the means around their 10% and 90% points. Its count includes its share of the bonds, so a formally empty shell has one too.", "Energies are from the Fermi level, and states are counted down to −17 eV. A shell may have gaps between its marks, so its centre is a mean and needn't be a level. Weight in a distant band can pull a mark far out, and the centre too.", "Densities of states are of both spins, and are converged to about 5%, except beside narrow peaks and in dips. Those at the Fermi level are averaged over about 0.1 eV, so beside a steep edge they take in its tail.", "The rest of the states lies in shells that aren't named, such as most elements' outer s, or in no orbital, as between the atoms.", "These states are calculated without spin–orbit coupling, which would split In 5p and Sn 5p."], "values": {"filled_shells": {"In 5s": {"electrons_per_atom": 1.1, "centre_eV": -6.64, "lower_mark_eV": -11.8, "upper_mark_eV": -3.6}, "In 5p": {"electrons_per_atom": 1.7, "centre_eV": null, "lower_mark_eV": null, "upper_mark_eV": -2.1}, "Sn 5s": {"electrons_per_atom": 1.4, "centre_eV": -8.02, "lower_mark_eV": -12.6, "upper_mark_eV": -2.3}, "Sn 5p": {"electrons_per_atom": 2.2, "centre_eV": null, "lower_mark_eV": null, "upper_mark_eV": -1.5}, "As 4s": {"electrons_per_atom": 1.6, "centre_eV": -11.65, "lower_mark_eV": -13.1, "upper_mark_eV": -6.9}, "As 4p": {"electrons_per_atom": 3.7, "centre_eV": -3.72, "lower_mark_eV": -7.0, "upper_mark_eV": -1.9}}, "states_at_the_fermi_level_per_eV_per_atom": 0.2, "mean_states_per_eV_per_atom_in_ranges_from_the_fermi_level": {"−1.5 to 0 eV": 0.12, "−0.3 to 0 eV": 0.17, "0 to 0.3 eV": 0.25, "0 to 1.5 eV": 0.43}, "shares_at_the_fermi_level_percent": {"As 4p": 30, "In 5p": 19, "In 5s": 18, "Sn 5p": 11, "As 4s": 10, "Sn 5s": 8, "the rest": 3}, "states_at_the_fermi_level_per_eV_per_atom_of_its_element": {"In 5s": 0.11, "In 5p": 0.12, "Sn 5s": 0.099, "Sn 5p": 0.13, "As 4s": 0.042, "As 4p": 0.12}}, "structure": {"cell": {"a": 4.795, "b": 12.655, "c": 5.628}, "sites": [["In", "4d", 0, 0.3348, 0], ["Sn", "2a", 0, 0, 0.0156], ["As", "2b", 0, 0.5, 0.7109], ["As", "4d", 0, 0.1647, 0.7245]], "relaxed_in": "r²SCAN+rVV10", "starting_structure": "a calculated one from the Alexandria database"}, "ground_state": {"method": "r²SCAN+rVV10", "program": "our DFT code", "energy_above_hull_meV_per_atom": 96, "magnetic_order": "none"}, "notes_on_the_results": {"notes": ["Part of In 5p lies far down, among the s bands, which pull its lower mark down to −12.1 eV, and can pull its centre too, which comes out at −5.14 eV, so neither is given as a value.", "Part of Sn 5p lies far down, among the s bands, which pull its lower mark down to −11.8 eV, and can pull its centre too, which comes out at −4.73 eV, so neither is given as a value.", "Within 1.5 eV of the Fermi level the density of states, per eV and atom and averaged over about 0.1 eV, is highest (0.57) at +1.25 eV. Within 1.5 eV of the Fermi level it is lowest (0.097) at −0.50 eV."]}, "run_times": {"this_property": ["Our DFT code, r²SCAN+rVV10 single point with density of states (6 atoms, 8×8×8 k-mesh, 15×15×15 k-mesh for the density of states): 43 s on 16 vCPUs (AMD EPYC)."]}}